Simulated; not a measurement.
{"material": "amorphous La₂Hf₂O₇", "defect": "Mg in place of La", "method": "These results are calculated by density functional theory, in the hybrid HSE06 unless a key names another functional. The film is modelled by 6 periodic cells, with no surface, which were chosen from 8 for a low energy and a wide gap. First the learned potential PET-MAD-S 1.6 quenched them from the melt at about 80 K/ps, with springs to keep hot anions from pairing. r²SCAN then aged each by keeping whichever of over 100 local disturbances lowered it, and r²SCAN+rVV10 relaxed it to zero stress. Plain r²SCAN then relaxed its atoms once more. Each site is a random La atom of a cell. The film only relaxes about the defect, and isn't melted or annealed with it, so an impurity that was there during growth may be bonded otherwise. Our plane-wave PAW DFT code relaxed each charge at fixed volume and spin, first in r²SCAN (500 eV) from distorted starts and from the neighbouring charges' structures, and then in HSE06 (450 eV) from the best of those, at Γ. Spin–orbit coupling and zero-point motion are left out. Charged cells have Kumagai and Oba's correction, and vertical levels that of Gake et al., both in our own code, with the film's dielectric constants from perturbation theory in r²SCAN, at Γ in one to three of its cells.", "known_error": "In our tests, mostly on vacancies, H and main-group guests in oxides and nitrides, a site's thermodynamic level in HSE06 moved by 0.05 eV in VASP at the same structures (root mean square), by 0.2 in a cell four times as large, and by 0.2 with 60% more starts, which moved a mean of six sites by 0.1. Most hardly moved, and a few by 1 eV or more. Those starts moved HSE06's vertical levels by 0.4 eV, and formation energies in both HSE06 and r²SCAN by 0.2, apart from two sites in Si₃N₄. Where we compared them, HSE06's gaps of such cells lay from about 1.5 eV under measured ones (SiO₂ and AlN) to about 1 over (Nb₂O₅), so whether a level near an edge is in a real film's gap isn't settled.", "check_against_measurements": "In HSE06, eleven vertical levels in amorphous oxides were 0.9 eV from measured absorption, photoemission and detrapping energies (root mean square), which misses our bar of 0.6, though an absorption also has the attraction that these leave out. The error in a change was 1.2 eV, against 2.1 for predicting none. HSE06's thermodynamic levels in two silicate glasses failed against redox potentials in melts: under 80% of pairs were in order, and changes were worse than predicting none. A melt compensates each charge and these cells don't, and the errors follow the defect's charge, by about 1 eV for each unit.", "definitions": "A level is the Fermi level at which two relaxed charges are equal in energy, whatever barrier lies between them. A vertical level keeps the atoms of its first charge, and has no attraction between electron and hole. Each method's edges are its own highest filled and lowest empty levels of the same cell with nothing added. They can be tail states, and they and the film's own traps can lie on the miscoordinated atoms that a fast quench leaves. U is the level at which a charge gains an electron less that at which it loses one. It is given only at sites where every carrier is on or beside the defect, and the spin on the Mg changes in both steps with no bond between anions made or broken, so its mean needn't be the difference of the mean levels. A carrier counts as spread if under about half of it lies in a sphere of 15 atoms' volume. So small a cell can't hold a shallow, hydrogen-like state. A state with no unpaired electron is spin-restricted. Each method has its own state of each charge, which is the lowest that it found, except that one with a spread carrier has to be 0.7 eV lower to count, and one with a carrier trapped elsewhere 0.5 eV. Charges that weren't tried can be lower, as the film itself can trap further carriers. A bond is any contact within 0.45 Å of the covalent radii's sum that no third atom bridges at over 80°. Formation energies have the Fermi level at the method's own valence edge, and exchange atoms with hcp Mg and double hcp La. They leave out what the glass itself gained, where undoing the defect shows a gain. If the Mg held all the change, its formal valence would be the charge plus 3. An atom's spin or share is that in its Voronoi cell.", "charges_tried": ["0", "−1"], "site": "2 of 6", "place_angstrom": [4.85, 9.31, 10.22], "bonds_of_the_La_that_was_there_in_r2scan": "O at 2.33, O at 2.41, O at 2.54, O at 2.56, O at 2.60, O at 2.67, O at 2.82, O at 2.91 Å", "the_host_cells_atoms_by_number_of_bonds_in_r2scan": {"Hf": {"5": 1, "6": 17, "7": 2}, "La": {"6": 1, "7": 10, "8": 9}, "O": {"3": 13, "4": 55, "5": 2}}, "structure_before_relaxing_made_from_the_r2scan_host": {"lattice_angstrom": [[11.857, -0.414, -0.099], [-0.416, 11.596, -0.217], [-0.102, -0.222, 11.508]], "positions_angstrom": {"Hf1": [1.47, 8.93, 4.31], "Hf2": [7.55, 11.41, 9.26], "Hf3": [2.29, 0.39, 5.08], "Hf4": [8.25, 9.56, 6.83], "Hf5": [4.91, 8.23, 5.99], "Hf6": [11.11, 3.63, 7.07], "Hf7": [2.68, 2.45, 7.59], "Hf8": [8.72, 3.78, 10.34], "Hf9": [5.84, 8.78, 2.05], "Hf10": [3.91, 6.33, 3.32], "Hf11": [2.47, 0.66, 10.66], "Hf12": [2.04, 5.89, 6.21], "Hf13": [1.35, 3.38, 4.1], "Hf14": [3.97, 5.89, 11.33], "Hf15": [1.48, 6.65, 9.42], "Hf16": [10.89, 9.5, 9.53], "Hf17": [10.26, 7.0, 11.41], "Hf18": [7.69, -0.51, 4.3], "Hf19": [4.22, 3.43, 1.7], "Hf20": [9.77, 8.72, 3.21], "La21": [5.21, -0.06, 6.84], "La22": [10.74, 7.18, 7.08], "La23": [10.96, 1.38, 10.07], "La24": [7.7, 6.03, 5.31], "La25": [7.95, 2.4, 7.23], "La26": [4.32, 0.1, 2.28], "La27": [1.73, 8.95, 0.97], "La28": [7.31, 5.66, 1.47], "La29": [10.96, 5.64, 3.89], "La30": [11.07, 0.12, 6.3], "La31": [5.19, 2.8, 4.82], "La32": [0.51, 0.69, 2.02], "La33": [8.5, 10.74, 0.86], "La34": [9.25, 2.46, 13.62], "La35": [2.11, 9.68, 7.72], "La36": [7.42, 7.18, 9.24], "La37": [0.96, 4.46, 0.63], "La38": [5.74, 2.06, 10.44], "La39": [5.1, 4.9, 7.87], "O40": [9.47, 7.31, 1.72], "O41": [0.18, 6.56, 11.34], "O42": [2.83, 4.45, 7.37], "O43": [2.36, 5.15, 4.14], "O44": [7.68, 3.36, 12.08], "O45": [3.18, 9.29, 5.47], "O46": [6.01, 6.85, 7.01], "O47": [8.44, 7.58, 7.09], "O48": [0.46, 4.56, 5.57], "O49": [6.06, 12.42, 8.31], "O50": [9.37, 10.76, 10.06], "O51": [0.77, 7.41, 5.57], "O52": [10.29, 9.56, 7.52], "O53": [0.75, -0.14, 9.64], "O54": [4.74, 2.51, 7.17], "O55": [2.75, 0.4, 7.08], "O56": [2.85, 7.63, 10.77], "O57": [10.05, 2.2, 6.11], "O58": [8.96, -0.02, 7.62], "O59": [8.43, 0.64, 2.88], "O60": [0.64, 10.4, 5.58], "O61": [9.88, 5.11, 6.14], "O62": [6.47, 9.71, 5.75], "O63": [8.68, 4.9, 3.2], "O64": [0.57, 1.38, 4.38], "O65": [9.73, 7.69, 9.58], "O66": [5.12, 4.34, 0.11], "O67": [0.5, 8.48, 9.04], "O68": [8.51, 1.71, 10.03], "O69": [-0.65, 9.48, 0.07], "O70": [7.18, 9.48, 8.64], "O71": [-0.2, 3.97, 2.82], "O72": [-0.09, 8.36, 3.09], "O73": [9.03, 10.28, 4.98], "O74": [2.38, 5.06, 10.33], "O75": [3.85, 6.52, 5.47], "O76": [6.32, 11.29, 10.86], "O77": [8.59, 5.75, 10.93], "O78": [9.68, 7.43, 4.75], "O79": [12.14, 5.31, 7.94], "O80": [10.36, 10.38, 2.35], "O81": [3.57, -0.82, 9.81], "O82": [5.65, 10.54, 3.06], "O83": [0.52, 2.46, 7.78], "O84": [4.5, 9.31, 7.7], "O85": [6.87, 8.73, 0.28], "O86": [2.62, 2.49, 5.44], "O87": [9.87, 3.48, 8.65], "O88": [2.58, 7.15, 7.83], "O89": [4.27, 9.59, 1.01], "O90": [10.33, 0.79, 12.39], "O91": [1.82, 11.26, 0.56], "O92": [6.94, 0.99, 5.46], "O93": [1.8, 10.71, 3.19], "O94": [10.45, 3.43, 11.41], "O95": [7.0, 3.92, 9.13], "O96": [7.82, 9.27, 2.79], "O97": [5.08, 6.91, 1.48], "O98": [4.06, 1.74, 0.41], "O99": [5.15, 4.68, 3.15], "O100": [6.73, 4.14, 6.11], "O101": [5.57, 7.63, 3.92], "O102": [2.45, 2.71, 2.51], "O103": [5.44, 2.16, 2.59], "O104": [2.64, 7.91, 2.95], "O105": [3.31, 2.07, 9.43], "O106": [3.05, 5.3, 1.53], "O107": [5.27, 6.45, 9.89], "O108": [12.99, 1.82, -0.18], "O109": [3.8, 12.15, 4.46], "Mg110": [4.85, 9.31, 10.22]}}, "gap_in_hse06_ev": 5.18, "gap_in_r2scan_ev": 4.05, "levels": [{"charges": "0/−1", "above_valence_edge_in_hse06_ev": 0.71, "below_conduction_edge_in_hse06_ev": 4.48, "above_valence_edge_in_r2scan_ev": 0.0, "notes_on_hse06": ["Here the spin changes on the atoms beside the Mg, and hardly on the Mg itself."]}], "vertical_levels": [{"from_charge": "0", "to_charge": "−1", "above_valence_edge_in_hse06_ev": 2.29, "below_conduction_edge_in_hse06_ev": 2.9}], "states_in_hse06": [{"charge": "0", "unpaired_electrons": 1, "carriers": "on or beside the defect", "lowest_of_the_charges_tried_at_fermi_levels": "below 0.71 eV", "formation_energy_in_r2scan_ev": 5.58, "bonds_of_the_added_Mg": "O at 1.97, O at 1.99, O at 2.07, O at 2.10 Å", "atoms_with_most_spin": [{"atom": "O81", "spin": 0.88, "from_the_added_atom_angstrom": 2.1, "bonds": "Mg at 2.10, Hf at 2.25, La at 2.75 Å"}], "other_minima": [{"uncorrected_energy_over_this_in_hse06_ev": -0.34, "unpaired_electrons": 1, "carriers": "some trapped elsewhere in the film"}, {"uncorrected_energy_over_this_in_hse06_ev": 0.05, "unpaired_electrons": 1, "carriers": "some trapped elsewhere in the film"}], "unpaired_electrons_tried_in_either_method": [1], "starts": {"HSE06": 4, "r²SCAN": 9}, "largest_force_ev_per_angstrom": 0.02, "relaxed_positions_of_atoms_that_moved_over_0.15_angstrom": {"La36": [7.23, 7.41, 9.35], "O81": [3.78, -0.95, 10.15], "O84": [4.45, 9.45, 7.59], "O85": [6.72, 8.91, 0.12], "O105": [3.41, 1.9, 9.38], "O107": [5.3, 6.2, 9.86], "Mg110": [5.08, 9.84, 10.84]}}, {"charge": "−1", "unpaired_electrons": 0, "lowest_of_the_charges_tried_at_fermi_levels": "above 0.71 eV", "formation_energy_in_r2scan_ev": 5.58, "correction_included_in_hse06_ev": 0.27, "bonds_of_the_added_Mg": "O at 1.99, O at 2.02, O at 2.02, O at 2.23 Å", "unpaired_electrons_tried_in_either_method": [0], "starts": {"HSE06": 1, "r²SCAN": 10}, "largest_force_ev_per_angstrom": 0.026, "relaxed_positions_of_atoms_that_moved_over_0.15_angstrom": {"La35": [2.3, 9.62, 7.91], "La36": [7.2, 7.44, 9.36], "O41": [0.09, 6.46, 11.26], "O81": [3.76, -0.83, 10.01], "O85": [6.69, 8.93, 0.07], "O107": [5.28, 6.2, 9.85], "Mg110": [4.92, 9.96, 10.76]}}]}